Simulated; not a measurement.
{"formula": "Ti3Sn2O10", "space_group": "Cmm2", "property": "refractive index and optical absorption", "method": {"name": "r²SCAN by independent particles, moved to HSE06's gap, without excitons, local fields, phonons or spin–orbit coupling", "program": "dft", "known_error": "In our tests on 54 crystals with direct gaps over 1.2 eV, it missed the refractive index measured below the gap by 3% on average, while Abbe numbers were about a quarter too high, and absorption near the edge was often only half the measured."}, "notes": ["The onsets share the error of HSE06's gap. In our tests on 25 oxides of early transition metals to which it gave 2 to 4 eV, HSE06 missed the measured gap, mostly an edge of absorption, by 0.4 eV on average, and was usually too wide.", "The remaining notes are on the crystal's structure and ground state.", "The gap in r²SCAN is typically 20 to 30% too narrow, by our tests."], "structure": {"cell": {"a": 6.591, "b": 6.597, "c": 15.296}, "sites": [["Ti", "2a", 0, 0, 0], ["Ti", "2a", 0, 0, 0.192], ["Ti", "2a", 0, 0, 0.3916], ["Ti", "2a", 0, 0, 0.591], ["Ti", "2b", 0, 0.5, 0.0917], ["Ti", "2b", 0, 0.5, 0.6894], ["Sn", "2a", 0, 0, 0.791], ["Sn", "2b", 0, 0.5, 0.2893], ["Sn", "2b", 0, 0.5, 0.4926], ["Sn", "2b", 0, 0.5, 0.8946], ["O", "4d", 0.297, 0, 0.3909], ["O", "4d", 0.2999, 0, 0.1869], ["O", "4d", 0.2999, 0, 0.5951], ["O", "4d", 0.3011, 0, 0.9993], ["O", "4d", 0.3088, 0, 0.7879], ["O", "4e", 0, 0.1876, 0.2906], ["O", "4e", 0, 0.1877, 0.4907], ["O", "4e", 0, 0.1913, 0.8978], ["O", "4e", 0, 0.1941, 0.0935], ["O", "4e", 0, 0.1994, 0.6858]], "relaxed_in": "r²SCAN", "starting_structure": "a calculated one from the Materials Project"}, "values": {"refractive_index_at_long_wavelengths": 2.22, "electronic_permittivity": 4.94, "refractive_index_at_589_nm": 2.3, "refractive_index_at_589_nm_by_polarisation": {"along a": 2.27, "along b": 2.23, "along c": 2.4}, "birefringence_at_long_wavelengths": 0.158, "birefringence_at_589_nm": 0.167, "abbe_number": 21, "onset_of_direct_absorption_at_1_per_μm_eV": 4.09, "onset_above_band_gap_eV": 0.69, "onset_of_direct_absorption_at_10_per_μm_eV": 4.55, "direct_absorption_at_589_nm_per_μm": 0, "efficiency_of_an_ideal_solar_cell_0.5_μm_thick_by_direct_absorption_percent": 0.1}, "ground_state": {"method": "r²SCAN", "program": "dft", "energy_above_hull_meV_per_atom": 36, "magnetic_order": "none"}, "notes_on_the_results": {"notes": ["Every transition is moved up by 1.20 eV, which makes the least direct gap 3.40 eV, as in HSE06. That is also its band gap.", "The transition across r²SCAN's least direct gap, at Γ, is forbidden or nearly so: its Kane energy 2|p|²/m is under 0.01 eV. The first transition at that point whose mean Kane energy is 1 eV or more lies 1.29 eV higher.", "Direct absorption that is under 1 per μm, but can still matter in a thick piece, begins at the least direct gap of 3.40 eV.", "Some polarisation reaches 1 per μm at 4.01 eV, and at 4.24 eV all of them do, a spread of 0.22 eV. By axis, it is first reached at 4.24 eV along a, 4.01 eV along b and 4.22 eV along c.", "Up to 10 eV, the mean ε₂, smoothed, has peaks of 7.7 at 5.3 eV and 5.9 at 8.6 eV."]}, "run_times": {"this_property": ["HSE06 single point with band energies (30 atoms, 36 k-points, bands at 4 k-points): 75 s on 16 vCPUs (Intel Xeon).", "r²SCAN single point with independent-particle optics, 2 runs (30 atoms, 50 k-points): 64 s (1 k-point for the optics, 71 empty bands) and 50 min (108 empty bands) on 4 vCPUs (AMD EPYC).", "Together these used 3.7 vCPU-hours."]}}